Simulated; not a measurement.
{"formula": "ScHfFe2", "space_group": "P4/mmm", "property": "Bader charges", "method": {"name": "r²SCAN, with Bader's analysis of the density", "program": "our DFT code", "known_error": "In our tests on over 100 crystals, our DFT code's and VASP's mean charges of an element differed by 0.01 e in the median, and by about 0.3 e at most, in perchlorates, where our DFT code's match a calculation with all the electrons."}, "notes": ["A Bader charge is not an oxidation state: in a salt it's usually smaller, and in an alloy it also counts how the atoms share the space.", "Our own script averages the atoms' charges, and gives any maximum of the density on a bond between two like atoms of a non-metal or metalloid to those atoms.", "Electrons between the atoms, as in an electride, count as an atom's unless the density has a maximum there.", "The values leave out spin–orbit coupling.", "The remaining notes are on the crystal's structure and ground state.", "r²SCAN puts the magnetic metals Cr, Fe and Co too low in energy beside many of their compounds, so one that has been made can seem unstable, most of all where that element is among its competing phases.", "r²SCAN can give a metal moments that are too large, or that the real one lacks, and can choose the wrong order."], "caution": "The crystal's structure or ground state is in some doubt; see the notes after the results.", "structure": {"cell": {"a": 3.227, "c": 6.271}, "sites": [["Sc", "1a", 0, 0, 0], ["Hf", "1b", 0, 0, 0.5], ["Fe", "2h", 0.5, 0.5, 0.2687]], "relaxed_in": "r²SCAN", "starting_structure": "a calculated one from the Alexandria database"}, "values": {"mean_charges_e": {"Sc": 1.4, "Hf": 1.13, "Fe": -1.27}, "mean_basin_volumes_Å3": {"Sc": 11.4, "Hf": 14.7, "Fe": 19.6}}, "ground_state": {"method": "r²SCAN", "program": "our DFT code", "energy_above_hull_meV_per_atom": 197, "magnetic_order": "antiferromagnetic"}, "notes_on_the_results": {"notes": ["The remaining notes are on the crystal's structure and ground state.", "In its magnetic order, a distortion strains the crystal by up to 2.2%, which is averaged out in the structure that is given."]}, "run_times": {"this_property": ["Our DFT code, r²SCAN single point with Bader charges (8 atoms, 1,600 k-points, spin-polarised): 57 s on 16 vCPUs (Intel Xeon)."]}}